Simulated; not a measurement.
{"formula": "ZrPdSn", "space_group": "Pnma", "property": "orbital make-up of the electronic states", "method": {"name": "r²SCAN, with Löwdin's projections of the states", "program": "our DFT code", "known_error": "In our tests on 61 crystals, our DFT code and VASP agreed within 0.05 eV on a centre and 1 point on a share nine times in ten, but another choice of orbitals often changes a share by 10 to 60% of itself, and typically moves a centre by 0.1 eV, or by 0.3 for an early metal's d and 0.7 for a metal's p."}, "notes": ["Our DFT code projects the states on free atoms' orbitals, made orthogonal by Löwdin's method, and our own script averages over energy, so counts and shares are approximate.", "A shell's centre is the mean energy of the middle 80% of its filled states, over all its element's atoms, and its marks are the means around their 10% and 90% points. Its count includes its share of the bonds, so a formally empty shell has one too.", "Energies are from the Fermi level, and states are counted down to −12 eV, or −17 for Zr 4d, Sn 5s and Sn 5p. A shell may have gaps between its marks, so its centre is a mean and needn't be a level. Weight in a distant band can pull a mark far out, and the centre too.", "Densities of states are of both spins, and are converged to about 5%, except beside narrow peaks and in dips. Those at the Fermi level are averaged over about 0.1 eV, so beside a steep edge they take in its tail.", "The rest of the states lies in shells that aren't named, such as most elements' outer s, or in no orbital, as between the atoms. Most metals' empty p shells aren't projected on, so their neighbours' counts and shares take in part of that weight.", "These states are calculated without spin–orbit coupling, which would split Sn 5p."], "caution": "The crystal's structure or ground state is in some doubt; see the notes after the results.", "structure": {"cell": {"a": 6.993, "b": 4.255, "c": 7.987}, "sites": [["Zr", "4c", -0.0248, 0.25, 0.1997], ["Pd", "4c", 0.3632, 0.25, 0.9363], ["Sn", "4c", 0.2513, 0.25, 0.6137]], "relaxed_in": "r²SCAN", "starting_structure": "a guess, made by putting other elements into another crystal's structure, and relaxing or resizing it with learned potentials"}, "values": {"filled_shells": {"Zr 4d": {"electrons_per_atom": 3.0, "centre_eV": -2.06, "lower_mark_eV": -5.7, "upper_mark_eV": -0.5}, "Pd 4d": {"electrons_per_atom": 9.3, "centre_eV": -3.53, "lower_mark_eV": -4.8, "upper_mark_eV": -1.9}, "Sn 5s": {"electrons_per_atom": 1.3, "centre_eV": -8.17, "lower_mark_eV": -9.2, "upper_mark_eV": -4.0}, "Sn 5p": {"electrons_per_atom": 3.0, "centre_eV": -3.01, "lower_mark_eV": -5.2, "upper_mark_eV": -0.8}}, "states_at_the_fermi_level_per_eV_per_atom": 0.12, "mean_states_per_eV_per_atom_in_ranges_from_the_fermi_level": {"−1.5 to 0 eV": 0.64, "−0.3 to 0 eV": 0.19, "0 to 0.3 eV": 0.4, "0 to 1.5 eV": 0.54}, "shares_at_the_fermi_level_percent": {"Zr 4d": 66, "Pd 4d": 17, "Sn 5p": 12, "the rest": 5}, "states_at_the_fermi_level_per_eV_per_atom_of_its_element": {"Zr 4d": 0.24, "Pd 4d": 0.06, "Sn 5s": 0.001, "Sn 5p": 0.044}}, "ground_state": {"method": "r²SCAN", "program": "our DFT code", "energy_above_hull_meV_per_atom": 139, "magnetic_order": "none"}, "notes_on_the_results": {"notes": ["Within 1.5 eV of the Fermi level the density of states, per eV and atom and averaged over about 0.1 eV, is highest (0.97) at −0.70 eV. Within 1.5 eV of the Fermi level it is lowest (0.10) at −0.05 eV.", "The remaining notes are on the crystal's structure and ground state.", "The crystal's relaxation moved far from the starting structure.", "The crystal lies 139 meV per atom above another structure of this formula, one from the Materials Project in space group F-43m."]}, "run_times": {"this_property": ["Our DFT code, r²SCAN single point with density of states (12 atoms, 200 k-points, 1,440-point k-mesh for the density of states): 47 s on 16 vCPUs (Intel Xeon)."]}}